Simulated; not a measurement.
{"formula": "LiP7", "space_group": "I4_1/acd", "property": "spin–orbit splittings at the band edges", "method": {"name": "r²SCAN with spin–orbit coupling", "program": "dft", "known_error": "In our tests on 11 semiconductors with no atom heavier than tellurium, r²SCAN's split-off energies were typically 5% under the measured ones (in Carrier and Wei, arXiv:cond-mat/0403409), while its gaps are usually too narrow, and its spin splittings have had only one test against measurement (Sakano et al., arXiv:1205.3005)."}, "notes": ["The bands, and so the gap, were made self-consistent with spin–orbit coupling, with no atom moved.", "The crystal has an inversion, which with time reversal keeps every level twofold, so no band's spins are split.", "Coordinates of k are in the reciprocal axes of the conventional cell.", "The remaining notes are on the crystal's structure and ground state.", "The gap in r²SCAN is typically 20 to 30% too narrow, by our tests."], "structure": {"origin_choice": 2, "cell": {"a": 13.606, "c": 14.808}, "sites": [["Li", "16f", 0.1317, 0.3817, 0.125], ["P", "16e", 0.4608, 0, 0.25], ["P", "32g", 0.0603, 0.0629, 0.3516], ["P", "32g", 0.0772, 0.0791, 0.0779], ["P", "32g", 0.1783, 0.0454, 0.9648]], "relaxed_in": "r²SCAN", "starting_structure": "a calculated one from the Materials Project"}, "values": {"r²SCAN_gap_without_the_coupling_eV": 1.9, "r²SCAN_gap_with_the_coupling_eV": 1.9, "valence_top_at": "near k = (0.29, 0.29, 0)", "conduction_bottom_at": "near k = (0, 0, 0.54)", "valence_spin_splitting_meV": 0, "valence_spin_splitting_coefficient_α_eV_Å": 0, "conduction_spin_splitting_meV": 0, "conduction_spin_splitting_coefficient_α_eV_Å": 0}, "ground_state": {"method": "r²SCAN", "program": "dft", "energy_above_hull_meV_per_atom": 0, "magnetic_order": "none"}, "notes_on_the_results": {"notes": ["Without the coupling, neither edge is a threefold level that lies clear of the other bands, so no split-off energy is given."]}, "run_times": {"this_property": ["r²SCAN+SOC single point with band energies (64 atoms, 2×2×2 k-mesh, with a search for the band edges over many further k-points): 78 s on 16 vCPUs (AMD EPYC)."]}}